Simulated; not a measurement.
{"formula": "KLiSO4", "space_group": "P31c", "property": "refractive index and optical absorption", "method": {"name": "r²SCAN by independent particles, moved to HSE06's gap, without excitons, local fields, phonons or spin–orbit coupling", "program": "dft", "known_error": "In our tests on 54 crystals with direct gaps over 1.2 eV, it missed the refractive index measured below the gap by 3% on average, while Abbe numbers were about a quarter too high, and absorption near the edge was often only half the measured."}, "notes": ["The onsets share the error of HSE06's gap. In our tests on 19 crystals other than halides to which it gave over 6 eV, HSE06 missed the measured gap, mostly an edge of absorption, by 0.65 eV on average, and was usually too narrow.", "The remaining notes are on the crystal's structure and ground state.", "The gap in r²SCAN is typically 20 to 30% too narrow, by our tests."], "values": {"refractive_index_at_long_wavelengths": 1.51, "electronic_permittivity": 2.27, "refractive_index_at_589_nm": 1.52, "birefringence_at_long_wavelengths": 0.0, "birefringence_at_589_nm": 0.0, "abbe_number": 87, "onset_of_direct_absorption_at_1_per_μm_eV": 8.83, "onset_above_band_gap_eV": 1.56, "onset_of_direct_absorption_at_10_per_μm_eV": 9.51, "direct_absorption_at_589_nm_per_μm": 0, "efficiency_of_an_ideal_solar_cell_0.5_μm_thick_by_direct_absorption_percent": 0.0}, "measured": ["Measured on LiKSO4 (P63): refractive index 1.4717 (at 589 nm, along c, 298 K).", "Measured on LiKSO4 (hexagonal, P63): refractive index 1.4759 (at 486.1 nm, along c).", "Measured on KLiSO4 (II, P63): size of the birefringence 0.0006 (at 546.1 nm)."], "structure": {"cell": {"a": 5.11, "c": 8.705}, "sites": [["K", "2a", 0, 0, 0], ["Li", "2b", "1/3", "2/3", 0.1872], ["S", "2b", "1/3", "2/3", 0.7984], ["O", "2b", "1/3", "2/3", 0.9684], ["O", "6c", 0.0574, 0.3946, 0.7432]], "relaxed_in": "r²SCAN", "starting_structure": "a calculated one from the Materials Project"}, "ground_state": {"method": "r²SCAN", "program": "dft", "energy_above_hull_meV_per_atom": 0, "magnetic_order": "none"}, "notes_on_the_results": {"notes": ["Every transition is moved up by 1.16 eV, which makes the least direct gap 7.27 eV, as in HSE06. That is also its band gap.", "The transition across r²SCAN's least direct gap, at Γ, is forbidden or nearly so: its Kane energy 2|p|²/m is under 0.01 eV. The first transition at that point whose mean Kane energy is 1 eV or more lies 1.92 eV higher.", "Direct absorption that is under 1 per μm, but can still matter in a thick piece, begins at the least direct gap of 7.27 eV.", "The polarisations' onsets lie close together: their spread, from where one reaches 1 per μm to where all do, is 0.01 eV.", "Up to 14 eV, the mean ε₂, smoothed, has peaks of 3.8 at 11.2 eV and 2.6 at 12.5 eV.", "The remaining notes are on the crystal's structure and ground state.", "The crystal's relaxation began in space group Cc with 14 atoms in the primitive cell, and ended within 0.03 Å of the higher symmetry of space group P31c."]}, "run_times": {"this_property": ["HSE06 single point with band energies (14 atoms, 30 k-points, bands at 1 k-point): 41 s on 16 vCPUs (Intel Xeon).", "r²SCAN single point with independent-particle optics, 2 runs (14 atoms, 96 k-points): 24 s (1 k-point for the optics, 30 empty bands) and 4.0 min (46 empty bands) on 4 vCPUs (Intel Xeon).", "Together these used 28 vCPU-minutes."]}}